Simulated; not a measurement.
{"formula": "Ge3SCl4", "space_group": "Cc", "property": "band gap", "method": {"name": "HSE06, without phonons or spin–orbit coupling, but for the values that name the coupling", "program": "dft", "known_error": "In our tests on 150 semiconductors to which it gave 1 to 4 eV, HSE06 missed the measured gap by 0.3 eV on average, and was up to about 1 eV too narrow in ionic ones."}, "notes": ["HSE06's band edges were sought on its k-mesh, at points where the ground state's bands lie at or near their edges, and where its own levels pointed to a narrower gap. So a place that symmetry doesn't fix is usually taken from those bands, and is only rough.", "Coordinates of k are in the reciprocal axes of the conventional cell."], "values": {"band_gap_eV": 3.58, "gap_type": "indirect", "valence_top_at": "zone-boundary point k = (0.5, 0.5, 0)", "conduction_bottom_at": "near k = (1, 0.32, 0)", "least_direct_gap_eV": 3.66, "least_direct_gap_at": "near k = (0, 0.61, 0)", "band_gap_with_spin_orbit_eV": 3.57}, "structure": {"cell": {"a": 15.136, "b": 6.556, "c": 10.279, "beta": 124.18}, "sites": [["Ge", "4a", 0, 0.0614, 0], ["Ge", "4a", 0.0975, 0.4797, 0.6552], ["Ge", "4a", 0.2854, 0.0767, 0.9293], ["S", "4a", 0.4527, 0.2536, 0.0763], ["Cl", "4a", 0.0089, 0.2372, 0.2208], ["Cl", "4a", 0.1872, 0.3916, 0.9255], ["Cl", "4a", 0.232, 0.1768, 0.6756], ["Cl", "4a", 0.3349, 0.3028, 0.3206]], "relaxed_in": "r²SCAN+rVV10", "starting_structure": "a calculated one from the Alexandria database"}, "ground_state": {"method": "r²SCAN+rVV10", "program": "dft", "energy_above_hull_meV_per_atom": 83, "band_gap_eV": 2.99, "magnetic_order": "none"}, "notes_on_the_results": {"notes": ["The gap with spin–orbit coupling is HSE06's, less the 0.01 eV that the coupling takes from the gap in r²SCAN on this structure."]}, "run_times": {"this_property": ["HSE06 single point with band energies (16 atoms, 30 k-points, bands at 7 k-points): 64 s on 16 vCPUs (Intel Xeon).", "r²SCAN single point (16 atoms, 24 k-points): 15 s on 4 vCPUs (Intel Xeon).", "r²SCAN single point (16 atoms, 96 k-points): 10 s on 16 vCPUs (Intel Xeon).", "r²SCAN single point with band energies, 2 runs (16 atoms, 24 k-points): 16 s (bands at 52 k-points) and 29 s (bands at 66 k-points) on 16 vCPUs (Intel Xeon).", "r²SCAN+SOC single point with band energies (16 atoms, 24 k-points, with a search for the band edges over many further k-points): 87 s on 16 vCPUs (Intel Xeon).", "Together these used 56 vCPU-minutes.", "Of these, the runs added for a study of the band edges with spin–orbit coupling (methods run: r²SCAN, r²SCAN+SOC) used 39 vCPU-minutes.", "A calculation may also rest on runs that weren't added for it."]}}